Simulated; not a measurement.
{"formula": "Sr2MgPd3Al4", "space_group": "P-4m2", "property": "plasma frequency and Fermi velocity", "method": {"name": "r²SCAN", "program": "The DFT code and BoltzTraP2 26.3.1", "known_error": "In our tests on 28 metals, its plasma frequencies missed the measured ones by 13% in the median and were mostly too high, most of all in the magnets Fe and FeSn, at 1.7 and 2.6 times the measured."}, "notes": ["BoltzTraP2 interpolated the bands from 1632 irreducible k-points. The sums over the Fermi surface are at 300 K, without spin–orbit coupling. The plasma frequency is Drude's, unscreened. All electrons are taken to have one mean free path λ, which isn't calculated. Correlations that make electrons heavier are left out."], "values": {"plasma_frequency_eV": 5.05, "rms_fermi_velocity_1e5_m_per_s": 5.83, "resistivity_times_mean_free_path_1e-16_ohm_m2": 11.6, "lowest_plasma_frequency_eV": 3.63, "highest_plasma_frequency_eV": 5.63, "resistivity_times_mean_free_path_along_best_axis_1e-16_ohm_m2": 9.31, "resistivity_times_mean_free_path_along_worst_axis_1e-16_ohm_m2": 23.0}, "structure": {"cell": {"a": 4.321, "c": 11.241}, "sites": [["Sr", "2g", 0, 0.5, 0.2595], ["Mg", "1a", 0, 0, 0], ["Pd", "1b", 0.5, 0.5, 0], ["Pd", "2g", 0, 0.5, 0.6222], ["Al", "1c", 0.5, 0.5, 0.5], ["Al", "1d", 0, 0, 0.5], ["Al", "2g", 0, 0.5, 0.8545]], "relaxed_in": "r²SCAN", "starting_structure": "a calculated one from the Alexandria database"}, "ground_state": {"method": "r²SCAN", "program": "dft", "energy_above_hull_meV_per_atom": 108, "magnetic_order": "none"}, "notes_on_the_results": {"notes": ["The plasma frequency is 5.63 eV in the ab plane and 3.63 along c, with a root mean square of 5.05. On their own k-mesh, these sums have 0.60 states per eV and atom at the Fermi level.", "The resistivity times λ is 9.31 × 10⁻¹⁶ Ω m² in the ab plane and 23.0 along c, with a harmonic mean of 11.6."]}, "run_times": {"this_property": ["r²SCAN single point with band energies (10 atoms, 256 k-points, bands at 50 k-points): 13 s on 4 vCPUs (AMD EPYC).", "r²SCAN single point with band energies, 9 runs (10 atoms, 256 k-points): from 11 s (bands at 105 k-points) to 47 s (bands at 320 k-points) on 16 vCPUs, summing to 3.3 min.", "BoltzTraP2, band interpolation and Boltzmann transport, 5 runs (10 atoms, 10 bands): from 8 s (50 irreducible k-points) to 29 s (1,632 irreducible k-points) on 4 vCPUs (AMD EPYC), summing to 63 s.", "Together these used 58 vCPU-minutes."]}}